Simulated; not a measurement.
{"formula": "MoRh2Pt", "space_group": "Amm2", "property": "electric field gradients and quadrupole couplings", "method": {"name": "r²SCAN", "program": "dft", "known_error": "These runs use's own PAW data, which differ from the ground state's."}, "notes": ["The gradients are for atoms at rest. Vzz is the tensor's principal value of largest size. A coupling is the size of eQVzz/h, for the isotope's tabulated quadrupole moment Q (Stone, IAEA, INDC(NDS)-0833, 2021). A site's number counts its element's sites in the structure's order.", "Spin–orbit coupling is left out, which can move the gradients at and beside Pt. In our tests it moved some heavy elements' by next to nothing, and Bi's in Bi₂Se₃ by over half.", "We haven't compared a gradient at Pt with measurement, so the known error doesn't cover it."], "caution": "Some of these results are doubtful; see the notes after them.", "values": {"sites": {"Mo1": {"Vzz_1e21_V_per_m2": -2.6, "asymmetry": 0.41, "isotope": "95Mo", "quadrupole_coupling_size_MHz": 1.38, "highest_NQR_line_MHz": 0.402}, "Mo2": {"Vzz_1e21_V_per_m2": -2.19, "asymmetry": 0.4, "isotope": "95Mo", "quadrupole_coupling_size_MHz": 1.17, "highest_NQR_line_MHz": 0.34}, "Rh1": {"Vzz_1e21_V_per_m2": 1.05, "asymmetry": 0.09}, "Rh2": {"Vzz_1e21_V_per_m2": 0.46, "asymmetry": 0.32}, "Rh3": {"Vzz_1e21_V_per_m2": 1.31, "asymmetry": 0.14}, "Pt": {"Vzz_1e21_V_per_m2": -2.27, "asymmetry": 0.86, "Vzz_axis": "along a"}}}, "structure": {"cell": {"a": 4.39, "b": 5.489, "c": 9.567}, "sites": [["Mo", "2a", 0, 0, 0], ["Mo", "2b", 0.5, 0, 0.3394], ["Rh", "2a", 0, 0, 0.5008], ["Rh", "2b", 0.5, 0, 0.8382], ["Rh", "4d", 0, 0.25, 0.2566], ["Pt", "4e", 0.5, 0.2481, 0.0888]], "relaxed_in": "r²SCAN", "starting_structure": "a calculated one from the Open Quantum Materials Database"}, "ground_state": {"method": "r²SCAN", "program": "dft", "energy_above_hull_meV_per_atom": 29, "magnetic_order": "none"}, "notes_on_the_results": {"notes": ["By Löwdin's projections in the DFT code, Pt's d orbitals hold 8.83 electrons, and dxy + dx²−y² − (dxz + dyz)/2 − dz² is +0.03, with z along the axis of Vzz. These counts move charge from anions to cations, so they compare only between sites with like neighbours, and to about 0.03 electron. A positive imbalance makes Vzz more positive, but uneven p orbitals, which aren't counted, often outweigh it.", "The gradient at Pt is what is left of large parts that cancel.", "At Mo1, Mo2, Rh1, Rh2 and Rh3, a coarser mesh of k-points may change the gradient by up to a quarter, or by 0.04 × 10²¹ V/m² where it is small.", "Where the asymmetry is near 1, Vzz's sign and axis say little."]}, "run_times": {"this_property": ["r²SCAN single point with electric field gradients (8 atoms, 3,510 k-points): 1.9 min on 4 vCPUs (Intel Xeon).", "r²SCAN single point with electric field gradients on a coarser k-mesh as a check (8 atoms, 1,728 k-points): 80 s on 4 vCPUs (Intel Xeon).", "r²SCAN single point (8 atoms, 768 k-points): 92 s on 4 vCPUs (Intel Xeon).", "Together these used 19 vCPU-minutes."]}}